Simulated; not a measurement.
{"formula": "Li2C6H4O8S2·2H2O", "space_group": "P-1", "property": "Seebeck coefficient against doping and temperature", "of": {"carriers": "electrons"}, "method": {"name": "Boltzmann equation at a constant relaxation time, on r²SCAN's bands with spin–orbit coupling and without rVV10", "program": "The DFT code and BoltzTraP2 26.3.1", "known_error": "In our only tests with gaps over 1 eV in r²SCAN, on three oxides and TiCoSb, whose gaps reach 2.2 eV, it fell short of all 14 measured coefficients, typically by a third. Our checks add no k-points between the lines that a note describes, so a value can occasionally be off by several times what they show, above all where many bands cross near an edge, as in a supercell."}, "notes": ["Each mass is that of one parabolic band with as many electrons and the same conductivity or Seebeck coefficient.", "The values without an axis are for grains of all orientations side by side. In so low a symmetry the axes are the conductivity's principal ones, which are found anew at each doping and temperature.", "While one sign of carrier conducts, the coefficient depends on how the relaxation time changes with energy, and not on its length. The second set of values has scattering in proportion to the density of states, which in doped crystals missed measurements by more, nearly always falling short, and sometimes had the wrong sign.", "The highest power factor is sought among the dopings of 10¹⁷ to 10²¹ per cm³ that give the coefficient the carriers' own sign, and leave the Fermi level within 0.5 eV of the gap.", "Doping only moves the Fermi level in the static crystal's bands, which is crude at 10²¹ per cm³. Phonon drag and polarons are left out, and whether the crystal can be so doped or so heated isn't calculated.", "The remaining notes are on the crystal's structure and ground state.", "The gap in r²SCAN+rVV10 is typically 20 to 30% too narrow, by our tests."], "caution": "Some of these results are doubtful; see the notes after them.", "structure": {"cell": {"a": 4.686, "b": 7.057, "c": 8.341, "alpha": 92.62, "beta": 95.51, "gamma": 101.29}, "sites": [["Li", "2i", 0.1804, 0.3529, 0.4726], ["H", "2i", 0.0032, 0.0753, 0.2818], ["H", "2i", 0.2344, 0.9757, 0.6078], ["H", "2i", 0.3348, 0.8078, 0.9541], ["H", "2i", 0.3718, 0.7324, 0.6853], ["C", "2i", 0.4065, 0.6729, 0.9729], ["C", "2i", 0.4048, 0.5984, 0.1241], ["C", "2i", 0.5022, 0.5744, 0.8471], ["O", "2i", 0.11, 0.8623, 0.6471], ["O", "2i", 0.0796, 0.5903, 0.3586], ["O", "2i", 0.1892, 0.8893, 0.2162], ["O", "2i", 0.4387, 0.2068, 0.5987], ["O", "2i", 0.5074, 0.641, 0.6972], ["S", "2i", 0.298, 0.7291, 0.2853]], "relaxed_in": "r²SCAN+rVV10", "starting_structure": "a measured one from the Crystallography Open Database"}, "values": {"net_doping_per_cm3": [1e+18, 1e+19, 1e+20, 1e+21], "seebeck_coefficient_microvolt_per_K": {"300 K": [-700, -502, -304, -108], "600 K": [-742, -543, -344, -140], "900 K": [-755, -556, -357, -150]}, "seebeck_coefficient_with_scattering_by_density_of_states_microvolt_per_K": {"300 K": [-687, -488, -290, -103], "600 K": [-737, -538, -340, -138], "900 K": [-752, -553, -354, -148]}, "seebeck_coefficient_by_axis_microvolt_per_K": {"best conducting": {"300 K": [-712, -514, -316, -120], "600 K": [-749, -550, -351, -146], "900 K": [-758, -560, -360, -152]}, "second": {"300 K": [-670, -471, -272, -64], "600 K": [-709, -510, -311, -105], "900 K": [-729, -531, -332, -126]}, "third": {"300 K": [-723, -525, -328, -140], "600 K": [-782, -583, -385, -185], "900 K": [-792, -593, -394, -188]}}, "conductivity_over_relaxation_time_1e18_per_ohm_m_s": {"300 K": [0.0042, 0.042, 0.41, 3.5], "600 K": [0.0031, 0.03, 0.3, 2.6], "900 K": [0.0023, 0.023, 0.23, 2.0]}, "conductivity_over_relaxation_time_by_axis_1e18_per_ohm_m_s": {"best conducting": {"300 K": [0.0085, 0.085, 0.84, 7.8], "600 K": [0.0068, 0.068, 0.67, 6.1], "900 K": [0.0053, 0.053, 0.52, 4.7]}, "second": {"300 K": [0.0035, 0.035, 0.34, 2.3], "600 K": [0.002, 0.02, 0.19, 1.4], "900 K": [0.0013, 0.013, 0.13, 1.0]}, "third": {"300 K": [0.00044, 0.0044, 0.044, 0.42], "600 K": [0.00042, 0.0042, 0.042, 0.41], "900 K": [0.00039, 0.0039, 0.038, 0.37]}}, "fermi_level_above_the_conduction_band_bottom_eV": {"300 K": [-0.16, -0.1, -0.04, 0.04], "600 K": [-0.37, -0.25, -0.13, 0.01], "900 K": [-0.58, -0.4, -0.22, -0.02]}, "conductivity_mass_in_electron_masses": {"300 K": [6.8, 6.8, 6.9, 8.0], "600 K": [9.2, 9.2, 9.4, 11], "900 K": [12, 12, 12, 14]}, "seebeck_mass_in_electron_masses": {"300 K": [5.0, 5.0, 4.9, 4.0], "600 K": [3.4, 3.4, 3.4, 2.8], "900 K": [2.5, 2.5, 2.5, 2.0]}, "highest_power_factor_over_relaxation_time_1e10_W_per_m_K2_s": {"300 K": 5.3, "600 K": 5.9, "900 K": 5.0}, "doping_at_that_power_factor_per_cm3": {"300 K": 4e+20, "600 K": 5e+20, "900 K": 6e+20}, "seebeck_coefficient_at_that_power_factor_microvolt_per_K": {"300 K": -182, "600 K": -196, "900 K": -200}, "gap_of_these_bands_eV": 3.38}, "ground_state": {"method": "r²SCAN+rVV10", "program": "dft", "energy_above_hull_meV_per_atom": 126, "magnetic_order": "none"}, "notes_on_the_results": {"notes": ["The electrons are so heavy that they may hop rather than move in bands, which the calculation assumes.", "The bands have a gap of 3.38 eV, against a gap of 3.38 eV without spin–orbit coupling.", "Within 0.3 eV of their bottom, the conduction bands have minima at the zone-boundary point k = (0, 0.5, 0) (one valley). Here k is in the reciprocal axes of the conventional cell. Valleys with a barrier of under 15 meV between them count as one. Where two bands cross, the interpolation can make the crossing look like a valley.", "The sums count the calculated bands' states within 1.2 eV of the band edges, with BoltzTraP2's limit on the Fermi function's argument (fd._FD_XMAX) set to 60. For the second set, our script finds the mean squared velocity at each energy in bins of 0.005 meV, on up to eight randomly shifted k-meshes.", "BoltzTraP2 interpolated the bands from 322 k-points that symmetry leaves distinct, and misses further points near the edges by about 1 meV. The crystal's lattice planes lie up to 8.3 Å apart, so each k-point near a band edge was put on a line of 16 across the zone, at right angles to those planes. As a check, the sums were repeated with lines of half as many, and with a Fourier series that is smoother from one line to the next, each time with other random shifts. That changes the given tables of Seebeck coefficients and conductivities by 1% or less, with a coefficient's size taken as at least 86 μV/K and at most 500."]}, "run_times": {"this_property": ["r²SCAN single point, 2 runs (28 atoms): 6 s (40 k-points) and 15 s (160 k-points) on 16 vCPUs (AMD EPYC).", "r²SCAN single point with band energies, 2 runs (28 atoms, 40 k-points): 10 s (bands at 23 k-points) and 15 s (bands at 141 k-points) on 16 vCPUs (AMD EPYC).", "r²SCAN+SOC single point with band energies, 2 runs (28 atoms, 40 k-points): 34 s (bands at 82 k-points) and 37 s (bands at 36 k-points) on 16 vCPUs (AMD EPYC).", "r²SCAN+SOC single point with band energies (28 atoms, 40 k-points, bands at 246 k-points): 2.5 min on 16 vCPUs (Intel Xeon).", "BoltzTraP2, band interpolation and Boltzmann transport, 3 runs (28 atoms, 4 bands): from 7 s (162 irreducible k-points) to 11 s (322 irreducible k-points) on 4 vCPUs (AMD EPYC), summing to 26 s.", "BoltzTraP2, band interpolation and search for valleys (28 atoms, 4 bands, 82 irreducible k-points): 2 s on 4 vCPUs (Intel Xeon).", "Together these used 73 vCPU-minutes."]}}